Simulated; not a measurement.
{"formula": "C13H10BrN3O2", "space_group": "P-1", "property": "band gap", "method": {"name": "HSE06, without phonons or spin–orbit coupling, but for the values that name the coupling", "program": "dft", "known_error": ""}, "notes": ["HSE06's band edges were sought on its k-mesh, at points where the ground state's bands lie at or near their edges, and where its own levels pointed to a narrower gap. So a place that symmetry doesn't fix is usually taken from those bands, and is only rough.", "Coordinates of k are in the reciprocal axes of the conventional cell."], "values": {"band_gap_eV": 3.87, "gap_type": "indirect", "valence_top_at": "Γ", "conduction_bottom_at": "near k = (0, 0.4, 0.22)", "least_direct_gap_eV": 3.92, "least_direct_gap_at": "near k = (0.04, −0.16, 0.07)", "band_gap_with_spin_orbit_eV": 3.87}, "structure": {"cell": {"a": 7.358, "b": 7.834, "c": 11.07, "alpha": 72.72, "beta": 84.94, "gamma": 74.43}, "sites": [["C", "2i", -0.015, 0.1157, 0.3246], ["C", "2i", 0.0391, 0.0261, 0.7201], ["C", "2i", 0.0768, 0.7037, 0.748], ["C", "2i", 0.1225, 0.9933, 0.8341], ["C", "2i", 0.1595, 0.6649, 0.8656], ["C", "2i", 0.1831, 0.8095, 0.9101], ["C", "2i", 0.2177, 0.4816, 0.9465], ["C", "2i", 0.2653, 0.7661, 0.0319], ["C", "2i", 0.3166, 0.5901, 0.1068], ["C", "2i", 0.329, 0.2609, 0.1145], ["C", "2i", 0.4169, 0.3281, 0.6229], ["C", "2i", 0.4028, 0.1617, 0.2417], ["C", "2i", 0.4905, 0.1338, 0.6138], ["H", "2i", 0.0581, 0.5915, 0.7158], ["H", "2i", 0.0542, 0.0847, 0.4137], ["H", "2i", 0.1403, 0.1062, 0.8656], ["H", "2i", 0.2866, 0.8777, 0.0637], ["H", "2i", 0.3146, 0.3321, 0.7002], ["H", "2i", 0.3488, 0.4159, 0.5342], ["H", "2i", 0.3802, 0.0798, 0.5907], ["H", "2i", 0.3774, 0.5471, 0.1996], ["H", "2i", 0.3964, 0.8784, 0.4564], ["H", "2i", 0.469, 0.6169, 0.3612], ["O", "2i", 0.4291, 0.2384, 0.3171], ["O", "2i", 0.4345, 0.9802, 0.2627], ["N", "2i", 0.2114, 0.3225, 0.9288], ["N", "2i", 0.2813, 0.1867, 0.0334], ["N", "2i", 0.2908, 0.4496, 0.0636], ["Br", "2i", 0.0505, 0.7255, 0.3817]], "relaxed_in": "r²SCAN+rVV10", "starting_structure": "a measured one from the Crystallography Open Database"}, "ground_state": {"method": "r²SCAN+rVV10", "program": "dft", "energy_above_hull_meV_per_atom": 290, "band_gap_eV": 3.18, "magnetic_order": "none"}, "notes_on_the_results": {"notes": ["Spin–orbit coupling doesn't change the gap in r²SCAN on this structure, and so is taken not to change HSE06's.", "The remaining notes are on the crystal's structure and ground state.", "Its volume ends 7% smaller than in the measured structure from which it began. The calculation leaves out thermal and zero-point expansion."]}, "run_times": {"this_property": ["HSE06 single point with band energies (58 atoms, 12 k-points, bands at 8 k-points): 24 s on 16 vCPUs (AMD EPYC).", "r²SCAN single point, 2 runs (58 atoms): 17 s (18 k-points) and 33 s (75 k-points) on 16 vCPUs (Intel Xeon).", "r²SCAN single point with band energies, 2 runs (58 atoms, 18 k-points): 19 s (bands at 45 k-points) and 80 s (bands at 107 k-points) on 16 vCPUs (Intel Xeon).", "r²SCAN+SOC single point with band energies (58 atoms, 18 k-points, with a search for the band edges over many further k-points): 34 s on 16 vCPUs (Intel Xeon).", "Together these used 55 vCPU-minutes.", "Of these, the runs added for a study of the band edges with spin–orbit coupling (methods run: r²SCAN, r²SCAN+SOC) used 49 vCPU-minutes.", "A calculation may also rest on runs that weren't added for it."]}}